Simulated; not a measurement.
{"formula": "KNa(SH)2", "space_group": "C2/m", "property": "effective masses", "method": {"name": "r²SCAN+rVV10 without spin–orbit coupling or phonons, as the bare bands' conductivity masses, averaged over each edge's carriers at 300 K", "program": "The DFT code and BoltzTraP2 26.3.1", "known_error": "In our tests against HSE06 with spin–orbit coupling, r²SCAN's mean masses were 8% off for the electrons of 12 semiconductors and 13% off for the holes of nine, which were mostly too light."}, "notes": ["A carrier's mass is the harmonic mean over directions.", "The distance to the next band is the least at one k-point, among the states within 0.1 eV of the edge.", "The remaining notes are on the crystal's structure and ground state.", "The gap in r²SCAN+rVV10 is typically 20 to 30% too narrow, by our tests."], "structure": {"cell": {"a": 6.579, "b": 4.416, "c": 7.865, "beta": 90.34}, "sites": [["K", "2a", 0, 0, 0], ["Na", "2c", 0, 0, 0.5], ["H", "4i", 0.4344, 0, 0.7127], ["S", "4i", 0.3611, 0, 0.2734]], "relaxed_in": "r²SCAN+rVV10", "starting_structure": "a calculated one from the Open Quantum Materials Database"}, "values": {"electron_mass_mₑ": 0.38, "electron_masses_by_direction_mₑ": {"along b": 0.36, "at 6° from [10−1]": 0.38, "at 16° from [101]": 0.4}, "electron_density_of_states_mass_mₑ": 0.37, "effective_density_of_conduction_states_at_300_K_per_cm3": 5.7e+18, "conduction_bottom_at": "Γ", "distance_to_the_next_conduction_band_eV": 0.85, "hole_mass_mₑ": 1.1, "hole_masses_by_direction_mₑ": {"along b": 0.48, "at 9° from a": 1.5, "at 9° from the normal to the ab plane": 13}, "hole_density_of_states_mass_mₑ": 1.9, "effective_density_of_valence_states_at_300_K_per_cm3": 6.4e+19, "valence_top_at": "Γ", "distance_to_the_next_valence_band_eV": 0.07}, "ground_state": {"method": "r²SCAN+rVV10", "program": "dft", "energy_above_hull_meV_per_atom": 10, "magnetic_order": "none"}, "notes_on_the_results": {"notes": ["The remaining notes are on the crystal's structure and ground state.", "The crystal's relaxation began in space group C2 with 6 atoms in the primitive cell, and ended within 0.03 Å of the higher symmetry of space group C2/m."]}, "run_times": {"this_property": ["r²SCAN+rVV10 single point with band energies, 2 runs (6 atoms, 96 k-points): 11 s (bands at 138 k-points) and 13 s (bands at 200 k-points) on 4 vCPUs (Intel Xeon).", "r²SCAN+rVV10 single point with band energies, 3 runs (6 atoms, 96 k-points): from 2 s (bands at 320 k-points) to 5 s (bands at 253 k-points) on 16 vCPUs, summing to 10 s.", "BoltzTraP2, band interpolation and Boltzmann transport (6 atoms, 4 bands, 563 irreducible k-points): 7 s on 4 vCPUs (AMD EPYC).", "Together these used 4.7 vCPU-minutes."]}}